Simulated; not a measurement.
{"formula": "SrCuSF", "space_group": "P4/nmm", "property": "point defect", "of": {"defect": "F on S's site"}, "method": {"name": "r²SCAN supercell at one k-point, searched from several starting structures in PBEsol, corrected for its size, and set against HSE06's band edges", "program": "VASP 6.6.1, with our DFT code for the band edges and the permittivity, and pydefect 0.10.1 for the correction", "known_error": "This sort of defect wasn't checked systematically, but donors' levels deeper than 0.1 eV were 0.4 eV from measured ones on average, and anion vacancies' 0.6 eV; formation energies were 0.5 eV off for Schottky and Frenkel pairs, nearly all in halides, and a like calculation of neutral oxygen vacancies was 0.8 eV off."}, "notes": ["Charges from +1 to −1 were calculated, in a supercell of 64 atoms whose images lie 11.1 Å apart. There, at one mean-value k-point, away from Γ, VASP relaxed ten defect structures with PBEsol, and then, with r²SCAN, the best at each charge that the defect held. A relaxation stops, often at its first step in the second functional, once it is predicted to gain under 4 meV more in the first or 8 meV in the second, and that gain is counted. One that runs out of steps may have up to 50 meV left. The size correction (after Kumagai and Oba) uses a static permittivity of 10.9 to 13.3 by axis.", "F₂ is taken as no richer than at 1000 K and 1 bar, and all else is at 0 K.", "The remaining notes are on the crystal's structure and ground state.", "r²SCAN puts Cu's and Ag's filled d levels too high, so such a compound's gap is typically 0.6 to 1.1 eV too narrow, and can close."], "caution": "Some of these results are doubtful; see the notes after them.", "structure": {"origin_choice": 2, "cell": {"a": 3.935, "c": 8.664}, "sites": [["Sr", "2c", 0.25, 0.25, 0.3308], ["Cu", "2a", 0.75, 0.25, 0], ["S", "2c", 0.25, 0.25, 0.8396], ["F", "2b", 0.75, 0.25, 0.5]], "relaxed_in": "r²SCAN", "starting_structure": "a calculated one from the Materials Project"}, "values": {"host_band_gap_eV": 2.87, "stable_charges": [1, -1], "transition_levels": [{"charges": "+1/-1", "above_valence_band_eV": 1.4, "below_conduction_band_eV": 1.48}], "formation_energy_with_fermi_level_at_valence_band_top_eV": {"+1": 1.05, "0": 2.66, "-1": 3.84}, "formation_energy_with_fermi_level_in_mid_gap_eV": 2.4, "growth_for_these_energies": {"favours_the_defect": "most", "chemical_potentials_from_elements_at_0_K_eV": {"F": -4.16, "S": -0.67}, "in_equilibrium_with": ["elemental Cu", "solid SrF₂ from the Materials Project"]}, "opposite_growth": {"chemical_potentials_from_elements_at_0_K_eV": {"F": -4.07, "S": -0.34}, "in_equilibrium_with": ["solid SrS from the Materials Project", "solid CuS from the Materials Project"], "adds_to_formation_energy_eV": 0.23}, "capture_of_a_carrier": {"charge_before": 0, "captures": "hole", "zero_phonon_line_eV": 1.61, "relaxation_energy_eV": 0.98, "mean_phonon_energy_meV": 17, "huang_rhys_factor": 59.5, "classical_barrier_to_nonradiative_capture_eV": 0.1, "emission_peak_if_radiative_eV": 0.63, "emission_width_at_300_K_eV": 0.54}}, "ground_state": {"method": "r²SCAN", "program": "our DFT code", "energy_above_hull_meV_per_atom": 0, "magnetic_order": "none"}, "notes_on_the_results": {"notes": ["Aligned by the mean electrostatic potential, HSE06's valence-band top lies 0.71 eV below r²SCAN's, and its conduction-band bottom 0.10 eV above r²SCAN's, whose gap is 2.06 eV with the supercell's settings. Unless it is said below, a deep level stays put while those edges move, so its depth changes by that edge's shift.", "The level (+1/−1) takes more than one electron at once (negative U), and there the charge 0 lies 0.22 eV higher.", "At a charge of +1, it has 4 Sr at 2.75 to 2.78 Å and 4 F at 2.91 Å, where S had 4 Cu at 2.41 Å and 4 Sr at 3.15 Å (of which 4 Cu are now 3.38 Å away), and lies 0.8 Å off the site. At a charge of −1, it has 4 F at 2.63 Å and 5 Sr at 2.63 to 2.97 Å, where S had 4 Cu at 2.41 Å and 4 Sr at 3.15 Å (of which 4 Cu are now 3.30 to 3.35 Å away), and lies 1.4 Å off the site.", "At a charge of 0 the defect can capture a hole from the valence-band top, which frees 1.61 eV. The atoms then move, by 9.6 amu^½ Å in mass-weighted distance, and give 0.98 eV to phonons, so the emission peaks at 0.63 eV. Of that relaxation, 0.16 eV is the correction for the cell's size, mostly for the ions' polarisation beyond it. The motion and its forces are only those within the cell. By the forces that set off that motion, the phonons' mean energy is 17 meV, and so the Huang–Rhys factor is 60. That makes the band 0.30 eV wide at half its height in the cold, and 0.54 eV at 300 K. The two states' parabolas cross 0.10 eV up, which is the classical barrier to capture without light. Any error in HSE06's gap passes into these energies. This capture is at the level (+1/0), 1.61 eV above the valence-band top and 1.26 eV below the conduction-band bottom. That isn't among the levels above, since the state at a charge of 0 misses being stable by 0.22 eV where it comes nearest. In that state, with one unpaired electron, it has 4 Sr at 2.68 Å, 4 F at 2.74 Å and 3 Cu at 3.26 Å, where S had 4 Cu at 2.41 Å and 4 Sr at 3.15 Å (of which 1 Cu is now 3.27 Å away), and lies 1.2 Å off the site. Stiff modes rule the phonons' mean energy, so the Huang–Rhys factor is a lower bound. In our tests in GaN, this method's emission peaks were 0.15 to 0.9 eV too low.", "Only the nearest neighbours are listed, so longer bonds may be left out. HSE06 often makes so wide a gap too narrow, by a few tenths of an eV or, in the widest, by over 2 eV, so levels may lie further from one edge or both than is given, and one just inside the true gap may be missed. The edges' error also passes into the formation energies of charged states, and of those with a shallow or localised carrier."]}, "run_times": {"this_property": ["Our DFT code, r²SCAN single point (8 atoms, 64 k-points): 7 s on 4 vCPUs (AMD EPYC).", "Our DFT code, HSE06 single point (8 atoms, 64 k-points): 14 s on 16 vCPUs (AMD EPYC).", "Our DFT code, r²SCAN single point with band energies (8 atoms, 128 k-points, bands at 4 k-points): 9 s on 4 vCPUs (AMD EPYC).", "Our DFT code, r²SCAN DFPT Γ-point phonons, permittivity and Born charges with their ground state (8 atoms, 100 k-points, further k-points of its own for the field's response): 30 s on 16 vCPUs (AMD EPYC).", "pydefect, finite-size charge corrections, 11 runs: 2 to 3 s each on 4 vCPUs, summing to 23 s.", "Its runs, timed or not, include those on the perfect crystal, and any on an element, but not those behind its hull of competing phases."]}}